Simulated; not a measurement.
{"formula": "HgCd3Se4", "space_group": "Pmn2_1", "property": "self-trapping of a carrier as a small polaron", "of": {"carrier": "electron"}, "method": {"name": "r²SCAN+rVV10 supercell at one k-point, searched from several distortions in PBEsol, with the carrier's self-interaction avoided by taking its energy from an orbital of the distorted, neutral cell and its forces from a run with a twentieth of it, and corrected for the cell's size", "program": "VASP 6.6.1, with our DFT code for the permittivities, and pydefect 0.10.1 for the correction", "known_error": "In 34 cases in oxides and halides, of which only three were free holes, it agreed with measurement on whether a carrier traps itself."}, "notes": ["A starting distortion around a single atom was calculated for Hg and Cd, and for no other element.", "Only a few of the crystal's bonds and sites were distorted, so a trap elsewhere isn't ruled out.", "The values leave out spin–orbit coupling.", "The remaining notes are on the crystal's structure and ground state.", "Without spin–orbit coupling, a narrow gap in r²SCAN+rVV10 of a compound of Sb, Te, Hg or Tl can be too wide as well as too narrow.", "With spin–orbit coupling a gap in r²SCAN+rVV10 is usually too narrow, so it needn't be nearer the real one than the gap without."], "caution": "Some of these results are doubtful; see the notes after them.", "structure": {"cell": {"a": 8.643, "b": 7.488, "c": 7.061}, "sites": [["Hg", "2a", 0, 0.1661, 0], ["Cd", "2a", 0, 0.8335, 0.5008], ["Cd", "4b", 0.25, 0.6665, 0.0006], ["Se", "2a", 0, 0.1665, 0.6222], ["Se", "2a", 0, 0.8311, 0.1261], ["Se", "4b", 0.2485, 0.6658, 0.626]], "relaxed_in": "r²SCAN+rVV10", "starting_structure": "a calculated one from the Alexandria database"}, "values": {"trapping_energy_eV": 0.0}, "ground_state": {"method": "r²SCAN+rVV10", "program": "our DFT code", "energy_above_hull_meV_per_atom": 11, "magnetic_order": "none"}, "notes_on_the_results": {"notes": ["The supercell has 48 atoms, and its images lie 10.3 Å apart. In that cell, at one mean-value k-point, away from Γ, VASP relaxed three starting distortions with PBEsol, in which none bound the electron, and then the likeliest of them with r²SCAN+rVV10. In r²SCAN+rVV10, at that k-point, the undistorted cell's lowest empty orbital is 57% on Se, 23% on Cd and 20% on Hg, counting only what lies within spheres about the atoms, which would miss much of it if it is s-like.", "No self-trapped electron was found. Held on a single Hg (one with 4 Se neighbours), it costs 1.43 eV more than a free electron at the conduction-band bottom, and is on the verge of spreading out. So the trapping energy is given as 0. A large polaron, wider than the cell, isn't ruled out.", "Another form of this crystal is 1 meV per atom lower, so this one may be unstable to a distortion that this supercell can't hold.", "The remaining notes are on the crystal's structure and ground state.", "The ground state's band edges weren't searched for again with spin–orbit coupling, so its gap with that may be too wide."]}, "run_times": {"this_property": ["Our DFT code, r²SCAN single point, 2 runs (16 atoms): 14 s (24 k-points) and 29 s (96 k-points) on 4 vCPUs (AMD EPYC).", "Our DFT code, r²SCAN single point with band energies (16 atoms, 54 k-points, bands at 90 k-points): 44 s on 16 vCPUs (AMD EPYC).", "Our DFT code, r²SCAN single point with band energies (16 atoms, 54 k-points, bands at 4 k-points): 20 s on 4 vCPUs (AMD EPYC).", "Our DFT code, r²SCAN DFPT Γ-point phonons, permittivity and Born charges with their ground state (16 atoms, 96 k-points, further k-points of its own for the field's response): 5.3 min on 16 vCPUs (AMD EPYC).", "pydefect, finite-size charge corrections: 2 s on 4 vCPUs (AMD EPYC)."]}}